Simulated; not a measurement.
{"formula": "Au3VSe4", "space_group": "P-43m", "property": "piezoelectric response", "method": {"name": "r²SCAN+rVV10, from the Berry phases and stresses of strained cells, the Born charges and the vibrations at Γ, at 0 K, with the response to a field in r²SCAN", "program": "dft", "known_error": "In our tests of r²SCAN on three crystals like wurtzite, d₃₃ was 2 to 20% from the measured one, and a soft crystal's coefficients, or those whose electrons' and atoms' parts largely cancel, can be much further off."}, "notes": ["The coefficients are the independent ones of one domain, in Voigt's notation, with x along a and y in the plane of a and b. e is for a held strain, and d for a free crystal. Both change sign in the inverted crystal.", "The values leave out spin–orbit coupling."], "caution": "The crystal's structure or ground state is in some doubt; see the notes after the results.", "values": {"largest_longitudinal_e_C_per_m2": 0.23, "largest_longitudinal_d_pC_per_N": 10.2, "largest_shear_d_pC_per_N": 17.6, "size_of_hydrostatic_d_pC_per_N": 0.0, "largest_longitudinal_g_mV_m_per_N": 107, "largest_thickness_coupling_k2_percent": 1.1, "largest_shear_thickness_coupling_k2_percent": 3.7, "largest_clamped_film_e31f_C_per_m2": 0.28, "largest_harvesting_figure_GPa": 0.88, "e_C_per_m2": {"e14": -0.2}, "d_pC_per_N": {"d14": -17.6}, "elastic_constants_GPa": {"C11": 62.2, "C12": 22.5, "C44": 11.3}}, "structure": {"cell": {"a": 5.952}, "sites": [["Au", "3c", 0, 0.5, 0.5], ["V", "1b", 0.5, 0.5, 0.5], ["Se", "4e", 0.2642, 0.2642, 0.2642]], "relaxed_in": "r²SCAN+rVV10", "starting_structure": "a calculated one from the Alexandria database"}, "ground_state": {"method": "r²SCAN+rVV10", "program": "dft", "energy_above_hull_meV_per_atom": 159, "magnetic_order": "none"}, "notes_on_the_results": {"notes": ["The longitudinal e is largest in size along [111], at −0.23 C/m². Of that, +0.05 comes from the electrons with the atoms held, and −0.28 from the atoms' shifts, to which the vibration at 190 cm⁻¹ (82% Se and 18% Au, by kinetic energy) gives −0.21.", "A plate's most nearly longitudinal thickness vibration has a coupling k² of up to 1.1%, with the plate's normal along [111]. Along it, the static permittivity with the cell held is 10.3, and the stiffness against stretching is 51 GPa. A shear thickness vibration's k² is up to 3.7%, with the normal along [110]. Its motion is along (x, y, z) = (0.00, 0.00, 1.00), with an e of 0.20 C/m² in size and a stiffness at zero field of 11.3 GPa. The static permittivity along that normal is 10.3.", "In a film that its substrate holds in the plane, the transverse coefficient e₃₁,f, which is the charge on its faces for a stretch in the plane, is up to 0.28 C/m² in size, with the film's normal along (x, y, z) = (0.42, 0.42, 0.81). With that normal, e₃₁,f is +0.28 C/m² for a stretch along (x, y, z) = (0.71, −0.71, 0.00), against +0.11 for one across that. Of the +0.28, −0.07 comes from the electrons with the atoms held, and +0.35 from the atoms' shifts, to which the vibration at 190 cm⁻¹ (82% Se and 18% Au, by kinetic energy) gives +0.27. The harvesting figure e₃₁,f²/ε is up to 0.88 GPa, with the normal along (x, y, z) = (0.42, 0.42, 0.81), where the film's relative permittivity is 10.5.", "In size, the largest longitudinal d is 10.2 pC/N, along [111]. The largest voltage coefficient g of a plate with electrodes on its faces, which is d over the free crystal's permittivity, both along its normal, is 107 mV m/N, along [111]. The largest shear coefficient of any cut is 17.6 pC/N in size, with the field along [001], and the shear in the plane normal to the field. The crystal isn't polar, so an equal pressure on all sides gives no polarisation.", "The remaining notes are on the crystal's structure and ground state.", "At its size, the gap in r²SCAN+rVV10 is typically 20 to 40% too narrow, by our tests, and can be under half the real one."]}, "run_times": {"this_property": ["r²SCAN+rVV10 finite-difference Γ-point phonons with their ground state (8 atoms, 108 k-points): 70 s on 16 vCPUs (Intel Xeon).", "r²SCAN DFPT permittivity and Born charges with their ground state (8 atoms, 108 k-points, further k-points of its own for the field's response): 1.8 min on 4 vCPUs (AMD EPYC).", "r²SCAN+rVV10 single point with Berry-phase polarisation (8 atoms, 8×8×8 k-mesh): 21 s on 4 vCPUs (AMD EPYC).", "r²SCAN+rVV10 single point with Berry-phase polarisation, 2 runs (8 atoms, 8×8×8 k-mesh): 25 to 36 s each on 16 vCPUs (Intel Xeon).", "Together these used 44 vCPU-minutes."]}}